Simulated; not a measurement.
{"formula": "PdSe2", "space_group": "Pbca", "property": "relaxed structure and ground state", "method": {"name": "r²SCAN+rVV10", "program": "dft", "in_general": "The crystal is relaxed with density functional theory in a plane-wave PAW code, using r²SCAN+rVV10, with spin. That is r²SCAN, a meta-GGA functional, with the nonlocal rVV10 term for dispersion forces. DFT starts from a learned potential's guess (PET-MAD or PET-OMat) where that lies near the starting structure, and from the starting structure too where the guess goes far. A few collinear magnetic orders are tried wherever a moment survives, and the relaxation keeps the starting symmetry unless such an order lowers it. All this is at 0 K, for perfectly ordered crystals, without zero-point energy, spin–orbit coupling or a Hubbard U."}, "structure": {"cell": {"a": 5.772, "b": 5.898, "c": 7.707}, "sites": [["Pd", "4a", 0, 0, 0], ["Se", "8c", 0.1116, 0.1186, 0.4063]], "relaxed_in": "r²SCAN+rVV10", "starting_structure": "a measured one from the Crystallography Open Database", "before_relaxation": {"space_group": "Pbca", "cell": {"a": 5.72, "b": 5.8, "c": 7.67}, "sites": [["Pd", "4a", 0, 0, 0], ["Se", "8c", 0.11, 0.12, 0.41]]}}, "values": {"volume_Å3_per_atom": 21.87, "density_g_per_cm3": 6.69, "formation_energy_eV_per_atom": -0.314, "cohesive_energy_eV_per_atom": 3.6, "band_gap_eV": 0.0, "magnetic_order": "none"}, "measured": ["Measured at an unlisted temperature: a = 5.720 Å, b = 5.800 Å and c = 7.670 Å (Naturwissenschaften 44, 229, 1957; COD 1539273). The relaxed volume is 3.1% larger. In the measured cell, the relaxed fractional coordinates put every atom within 0.04 Å of its measured place."], "notes_on_the_results": {"notes": ["Relaxed PdSe₂: space group Pbca, 12 atoms in the primitive cell, 21.87 Å³ per atom, 6.69 g/cm³", "Neighbours: Pd has 6 Se (2 at 2.45, 2 at 2.46 and 2 at 3.27 Å) [PdSe₄ square, angles 86 to 94°; 4 more Se at 3.67 to 3.77 Å]. Se has 1 Se at 2.39 Å and 3 Pd (1 at 2.45, 1 at 2.46 and 1 at 3.27 Å).", "The strongest bonds, judged by their lengths, form layers, and the shortest contact between those is Pd–Se at 3.27 Å.", "Formation energy: −0.314 eV per atom, from fcc Pd (space group Fm-3m, ferromagnetic in r²SCAN+rVV10, unlike the real metal; the moments lower it by about 10 meV per atom) and trigonal Se (space group P3_121).", "Magnetism: no moments. No lower state came from starting with parallel spins.", "Band gap (r²SCAN+rVV10): none, or under 0.05 eV, as the valence and conduction bands touch or nearly do. The density of states at the Fermi level, averaged over about 0.1 eV, is 0.04 per eV per atom."]}, "run_times": {"this_calculation": ["r²SCAN+rVV10 single point, 3 runs (12 atoms): from 9 s (120 k-points, light settings) to 33 s (36 k-points, spin-polarised) on 4 vCPUs (AMD EPYC), summing to 69 s.", "r²SCAN+rVV10 single point, 2 runs (12 atoms, 120 k-points, spin-polarised, light settings): 9 to 29 s each on 16 vCPUs (AMD EPYC).", "r²SCAN+rVV10 relaxation, 2 runs (12 atoms): 27 s (350 k-points, 2 steps) and 51 s (72 k-points, 11 steps) on 16 vCPUs (AMD EPYC).", "r²SCAN+rVV10 single point with band energies, 3 runs (12 atoms, 200 k-points): from 8 s (bands at 20 k-points) to 44 s (bands at 513 k-points) on 16 vCPUs (AMD EPYC), summing to 69 s.", "Together these used 54 vCPU-minutes."]}}